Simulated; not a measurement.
{"material": "amorphous SiO₂/largely crystalline HfO₂ with an oxide layer of 75% Be and 25% Sr", "family": "dipole layers between amorphous silica and largely crystalline hafnia", "design": {"dopant": "Be", "codopant": "Sr", "share": 25}, "added_cations_1e14_per_cm2": {"Be": 5.44, "Sr": 1.81}, "method": "Learned potentials made this structure. NEP89 quenched the two films, and PET-MAD relaxed them, and then, with every mass set to 25 u, melted the middle of the stack at 5000 K, held it at 3200 K for 4.5 ps, cooled it to 1400 K in 9 ps and then to 100 K, and relaxed it. r²SCAN at 500 eV (PAW, Γ point, dipole correction) then relaxed it for up to 12 steps, towards 0.12 eV/Å. Atoms tagged 0 stayed where the potentials put them, and those tagged 2 moved as one body. The undoped stacks' and crystalline oxides' values were calculated beforehand in the DFT code, with the same PAW files. A threshold shift is the vacuum step of a blank, which is the same stack with a layer of HfO₂, less this stack's.", "check_against_measurements": "This method missed its check: for six elements, differences between mean shifts were 0.32 V off, where 0.25 was allowed and predicting no change gives 0.44. That supports a large change's direction, and not its size. The other quantities are unchecked. No measured shift was compared for Be. Measured with Sr alone, in other stacks: the most negative of five caps of unknown dose (Kirsch et al., Applied Physics Letters, 2008), whose shifts were 0.25 to 0.6 V in size (Sivasubramani et al., VLSI Symposium 2007).", "limits": "There is no silicon channel, gate metal or fixed charge, and the layer was put at the interface by hand. The potentials have no explicit long-range electrostatics. PET-MAD's energies favour large dipoles more than r²SCAN's do, so it probably exaggerates differences between layers. The slab's free faces can set its gap. The melt's height is fixed by an assumed volume for each oxide, which the added thickness mostly repeats.", "note": "This is one small glass. Its step scatters from glass to glass by 0.6 to 1.2 V, depending on the layer, so only the mean of many is a prediction. A state's shares are as the DFT code divides it among the atoms, and another division would give other shares.", "zero_of_the_shifts": "The blank only adds HfO₂ to HfO₂, which should shift nothing, yet its vacuum step lies 0.26 ± 0.05 V from that of the stack with no layer, for an unknown cause. So the zero of these shifts is unsure by about that much, and those from the blank were mostly more negative than the measured ones.", "threshold_shift_of_all_cells_V": {"mean": -0.321, "standard_error": 0.072, "cells": 128, "mean_from_the_stack_with_no_layer": -0.056}, "r2SCAN": {"vacuum_step_hafnia_less_silica_eV": -0.018, "slab_gap_eV": 3.229, "highest_filled_state_shares": {"O": 0.96, "Si": 0.0, "Hf": 0.04, "Be": 0.0, "Sr": 0.0}, "lowest_empty_state_shares": {"O": 0.48, "Si": 0.02, "Hf": 0.46, "Be": 0.01, "Sr": 0.04}, "threshold_shift_V": -0.866, "largest_force_left_eV_per_angstrom": 0.102, "dopants": {"Be": {"effective_coordination_number": 3.28, "oxygen_bond_angstrom": 1.563, "share_of_its_oxygens_on_Si": 0.39, "share_of_its_oxygens_on_Hf": 0.61}, "Sr": {"effective_coordination_number": 6.33, "oxygen_bond_angstrom": 2.636, "share_of_its_oxygens_on_Si": 0.6, "share_of_its_oxygens_on_Hf": 0.53}}, "Si_O_Si_bridges": 41, "oxygens_on_one_Si": 14, "O_O_bonds": 0}, "structure_from_the_learned_potentials": {"cell_angstrom": [10.5, 10.5, 28.0], "elements": "O Si O O O O Si O O O Si O O Si O O Si Si Si O O Si O O O Si Si O Si O O O Si O O Si Si O O Si O Si O Si O O O O Si Si O O Si O O Si O O Si O O O O O O O Si O O O Si O O O Hf O O O O O Hf O O Hf O O Hf O O O Hf O O O Hf O O O Hf O Hf O O O O O O O O O O O Hf O O Hf Hf Hf O O Hf O O Hf Hf Hf Hf Hf Hf Hf O O O Hf Hf Hf O O O O O O Hf O Be O Sr O Sr O O O Be O Be O Be Be O Be", "tags": "0100100010110011011101001011001101001001100010000001001000010111011011111122122211121122122121122121112221121222221121222221212221111111211112121111111111111111", "positions_angstrom": [[7.891, 5.193, 6.446], [9.241, 1.882, 10.556], [6.822, 0.282, 8.175], [1.609, 0.13, 8.126], [1.884, 1.587, 10.393], [0.536, 1.276, 6.004], [8.693, 3.921, 7.11], [8.406, 7.182, 8.147], [5.666, 3.017, 16.495], [0.491, 7.145, 8.039], [8.758, 4.813, 10.15], [7.755, 1.766, 9.995], [2.058, 3.404, 5.496], [9.74, 7.282, 9.085], [9.863, 6.035, 10.186], [6.9, 8.463, 9.911], [4.563, 2.6, 8.384], [2.228, 8.312, 11.226], [2.355, 5.481, 11.83], [7.451, 5.672, 10.618], [5.439, 8.671, 7.879], [10.028, 9.496, 11.381], [3.94, 5.146, 5.357], [1.858, 6.798, 5.766], [2.843, 5.378, 10.25], [4.308, 0.776, 6.056], [6.459, 7.045, 10.582], [1.154, 9.516, 11.291], [6.03, 9.64, 9.029], [7.02, 7.79, 5.973], [6.402, 5.153, 14.894], [3.933, 0.901, 12.038], [7.302, 1.797, 8.441], [9.672, 8.634, 10.007], [4.41, 7.724, 5.611], [0.564, 7.515, 6.443], [6.169, 8.493, 13.331], [9.622, 7.086, 5.815], [4.414, 2.258, 5.307], [3.267, 2.045, 11.134], [9.544, 0.586, 11.511], [1.221, 1.483, 8.928], [6.127, 2.892, 8.482], [3.434, 6.524, 6.093], [5.856, 9.961, 12.826], [3.928, 3.719, 7.43], [5.436, 10.142, 5.698], [4.317, 1.161, 7.647], [8.194, 6.815, 6.566], [3.628, 3.622, 5.841], [8.135, 2.38, 7.158], [1.19, 4.567, 12.591], [0.884, 2.815, 6.425], [3.536, 6.479, 7.703], [10.142, 1.629, 9.245], [1.424, 10.497, 6.504], [8.848, 4.271, 8.67], [2.868, 0.084, 5.768], [5.616, 8.594, 6.262], [9.234, 3.512, 11.092], [0.703, 9.109, 6.185], [6.336, 7.358, 12.18], [3.496, 5.862, 12.896], [5.066, 10.247, 10.113], [10.112, 3.799, 6.336], [4.095, 2.658, 9.905], [3.59, 6.552, 9.332], [1.507, 2.741, 7.941], [5.126, 6.513, 9.857], [9.508, 8.716, 12.71], [5.29, 4.44, 15.881], [2.892, 7.968, 9.793], [3.274, 3.168, 17.652], [6.546, 0.618, 18.97], [10.136, 0.702, 21.164], [8.389, 10.086, 20.877], [6.596, 3.255, 18.946], [6.637, 9.764, 22.689], [8.388, 7.362, 20.685], [8.384, 2.112, 20.677], [9.598, 8.65, 14.813], [3.092, 6.182, 19.0], [5.096, 7.956, 14.484], [4.886, 8.616, 22.266], [1.092, 9.443, 18.0], [8.744, 9.309, 16.676], [1.385, 8.618, 22.269], [1.385, 4.84, 20.879], [10.489, 3.415, 17.591], [4.886, 10.087, 20.874], [8.385, 3.363, 22.263], [6.507, 6.015, 19.093], [8.387, 4.837, 20.877], [9.905, 1.021, 19.0], [4.914, 2.193, 18.377], [3.137, 2.071, 22.633], [3.141, 7.322, 22.642], [7.475, 8.372, 14.359], [6.636, 5.951, 21.168], [3.435, 0.789, 18.958], [10.153, 0.178, 17.246], [8.219, 4.532, 17.683], [4.884, 4.839, 20.878], [6.633, 7.323, 22.637], [6.635, 2.071, 22.631], [3.45, 8.428, 17.903], [0.846, 7.632, 14.408], [4.882, 7.364, 20.682], [8.271, 1.311, 17.024], [4.884, 2.113, 20.677], [10.132, 2.07, 22.636], [1.385, 10.088, 20.876], [3.136, 0.702, 21.162], [1.383, 7.366, 20.687], [3.068, 3.154, 12.283], [6.846, 10.244, 17.294], [8.387, 8.616, 22.268], [2.974, 10.27, 17.377], [3.135, 9.764, 22.689], [1.382, 2.115, 20.679], [4.884, 3.363, 22.263], [10.138, 9.762, 22.692], [10.133, 7.32, 22.645], [1.535, 7.488, 18.612], [10.135, 5.953, 21.171], [9.944, 5.436, 17.174], [1.384, 3.366, 22.265], [6.638, 0.7, 21.161], [3.135, 5.954, 21.17], [8.574, 2.589, 18.56], [0.786, 7.052, 16.851], [3.901, 4.166, 15.039], [2.946, 6.575, 15.309], [6.783, 6.931, 15.754], [3.009, 8.26, 14.255], [4.873, 7.035, 18.529], [6.635, 4.512, 22.691], [8.808, 6.656, 15.73], [6.238, 8.246, 17.298], [10.41, 6.152, 18.971], [5.227, 5.769, 16.898], [10.135, 4.511, 22.693], [1.706, 3.227, 16.488], [3.134, 4.512, 22.693], [4.933, 10.338, 11.612], [3.333, 8.678, 12.347], [4.384, 1.643, 14.311], [1.76, 2.283, 14.497], [9.913, 6.091, 12.864], [1.469, 6.932, 11.718], [4.988, 0.471, 16.796], [0.855, 4.923, 15.649], [1.862, 3.264, 13.217], [1.452, 1.164, 16.694], [1.427, 0.711, 15.068], [2.755, 10.071, 15.141], [6.956, 4.694, 18.524], [3.485, 5.481, 14.356], [0.039, 10.384, 15.075], [1.387, 6.469, 15.542]]}, "structure_after_r2SCAN": {"cell_angstrom": [10.5, 10.5, 28.0], "elements": "O Si O O O O Si O O O Si O O Si O O Si Si Si O O Si O O O Si Si O Si O O O Si O O Si Si O O Si O Si O Si O O O O Si Si O O Si O O Si O O Si O O O O O O O Si O O O Si O O O Hf O O O O O Hf O O Hf O O Hf O O O Hf O O O Hf O O O Hf O Hf O O O O O O O O O O O Hf O O Hf Hf Hf O O Hf O O Hf Hf Hf Hf Hf Hf Hf O O O Hf Hf Hf O O O O O O Hf O Be O Sr O Sr O O O Be O Be O Be Be O Be", "tags": "0100100010110011011101001011001101001001100010000001001000010111011011111122122211121122122121122121112221121222221121222221212221111111211112121111111111111111", "positions_angstrom": [[7.891, 5.193, 6.446], [9.248, 1.919, 10.532], [6.822, 0.282, 8.175], [1.609, 0.13, 8.126], [1.871, 1.668, 10.388], [0.536, 1.276, 6.004], [8.693, 3.921, 7.11], [8.406, 7.182, 8.147], [5.868, 3.388, 16.285], [0.491, 7.145, 8.039], [8.763, 4.835, 10.15], [7.758, 1.787, 9.987], [2.058, 3.404, 5.496], [9.74, 7.282, 9.085], [9.866, 6.054, 10.189], [6.923, 8.501, 9.887], [4.563, 2.6, 8.384], [2.271, 8.46, 11.122], [2.348, 5.663, 11.708], [7.45, 5.7, 10.597], [5.439, 8.671, 7.879], [10.073, 9.564, 11.281], [3.94, 5.146, 5.357], [1.858, 6.798, 5.766], [2.798, 5.47, 10.14], [4.308, 0.776, 6.056], [6.489, 7.091, 10.589], [1.186, 9.654, 11.114], [6.03, 9.64, 9.029], [7.02, 7.79, 5.973], [6.622, 5.536, 14.721], [3.939, 1.025, 12.016], [7.302, 1.797, 8.441], [9.673, 8.668, 9.947], [4.41, 7.724, 5.611], [0.564, 7.515, 6.443], [6.321, 8.746, 13.208], [9.622, 7.086, 5.815], [4.414, 2.258, 5.307], [3.251, 2.147, 11.114], [9.553, 0.63, 11.48], [1.221, 1.483, 8.928], [6.127, 2.892, 8.482], [3.434, 6.524, 6.093], [5.983, 10.168, 12.622], [3.928, 3.719, 7.43], [5.436, 10.142, 5.698], [4.317, 1.161, 7.647], [8.194, 6.815, 6.566], [3.628, 3.622, 5.841], [8.135, 2.38, 7.158], [1.202, 4.748, 12.466], [0.884, 2.815, 6.425], [3.536, 6.479, 7.703], [10.134, 1.627, 9.215], [1.424, 10.497, 6.504], [8.848, 4.271, 8.67], [2.868, 0.084, 5.768], [5.616, 8.594, 6.262], [9.236, 3.528, 11.076], [0.703, 9.109, 6.185], [6.489, 7.493, 12.172], [3.555, 6.036, 12.683], [5.019, 10.272, 10.052], [10.112, 3.799, 6.336], [4.094, 2.716, 9.885], [3.617, 6.628, 9.307], [1.507, 2.741, 7.941], [5.134, 6.573, 9.891], [9.603, 8.798, 12.62], [5.491, 4.817, 15.678], [2.957, 8.072, 9.713], [3.442, 3.562, 17.41], [6.714, 1.078, 18.725], [10.318, 1.184, 20.927], [8.57, 10.568, 20.64], [6.764, 3.722, 18.72], [6.818, 10.246, 22.452], [8.569, 7.844, 20.448], [8.565, 2.594, 20.441], [9.771, 8.972, 14.699], [3.262, 6.616, 18.771], [5.235, 8.25, 14.356], [5.067, 9.098, 22.029], [1.252, 9.853, 17.834], [8.898, 9.669, 16.522], [1.566, 9.1, 22.033], [1.566, 5.321, 20.643], [10.621, 3.857, 17.428], [5.067, 10.569, 20.638], [8.566, 3.845, 22.027], [6.7, 6.48, 18.855], [8.568, 5.319, 20.641], [10.054, 1.478, 18.773], [5.099, 2.623, 18.17], [3.318, 2.553, 22.396], [3.322, 7.804, 22.405], [7.605, 8.77, 14.256], [6.817, 6.433, 20.932], [3.629, 1.223, 18.746], [10.3, 0.554, 17.072], [8.351, 4.995, 17.407], [5.065, 5.321, 20.641], [6.814, 7.805, 22.4], [6.816, 2.553, 22.394], [3.604, 8.838, 17.64], [1.071, 8.027, 14.232], [5.063, 7.845, 20.445], [8.437, 1.715, 16.786], [5.065, 2.594, 20.441], [10.314, 2.552, 22.4], [1.566, 10.57, 20.64], [3.317, 1.184, 20.926], [1.564, 7.847, 20.45], [3.098, 3.31, 12.199], [7.002, 10.657, 17.07], [8.568, 9.097, 22.031], [3.127, 10.692, 17.197], [3.316, 10.246, 22.453], [1.564, 2.597, 20.443], [5.066, 3.845, 22.026], [10.319, 10.244, 22.456], [10.314, 7.802, 22.409], [1.704, 7.911, 18.39], [10.316, 6.435, 20.934], [10.108, 5.858, 16.981], [1.565, 3.848, 22.029], [6.819, 1.182, 20.925], [3.316, 6.436, 20.933], [8.722, 3.023, 18.318], [0.938, 7.476, 16.622], [4.118, 4.523, 14.827], [3.116, 6.906, 15.125], [6.945, 7.302, 15.619], [3.14, 8.65, 14.167], [5.038, 7.464, 18.314], [6.816, 4.994, 22.454], [9.004, 7.032, 15.48], [6.381, 8.662, 17.106], [10.575, 6.596, 18.755], [5.389, 6.13, 16.709], [10.316, 4.993, 22.457], [1.827, 3.612, 16.336], [3.315, 4.994, 22.456], [4.91, 10.457, 11.539], [3.38, 8.877, 12.226], [4.525, 2.039, 14.186], [1.832, 2.632, 14.4], [9.969, 6.256, 12.958], [1.475, 7.107, 11.606], [5.147, 0.862, 16.566], [0.997, 5.315, 15.433], [1.9, 3.504, 13.105], [1.581, 1.563, 16.562], [1.559, 1.089, 14.944], [2.903, 10.503, 14.992], [7.115, 5.152, 18.284], [3.638, 5.814, 14.161], [0.199, 10.733, 14.915], [1.566, 6.845, 15.346]]}, "run_times": ["melt and quench of 2 cells with the learned potential PET-MAD, 64 runs (160 atoms): 2,404 to 5,234 s each on 4 vCPUs (AMD EPYC, Intel Xeon).", "r²SCAN relaxation, 128 runs (160 atoms): 104 to 851 s each on 16 vCPUs (AMD EPYC, Intel Xeon).", "HSE06 single point, 4 runs (160 atoms): 372 to 573 s each on 16 vCPUs (AMD EPYC, Intel Xeon)."]}